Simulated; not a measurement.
{"series": "Guests on sites of Al at the intrinsic stacking fault on (1 1 1) in fcc Al", "what_changes": "the guest", "about": "These values are gathered from the members' own records, and the series may have further members that aren't given here. A pair of members is compared in the methods that have both. The methods disagree on it if two put it in opposite orders, each by more than any stated margin, and it's otherwise too close to tell if one is within that margin. Signs are counted likewise. A percentage is null where the mean size is within the margin. Agreement between methods doesn't show that they're right.", "quantities": [{"quantity": "the segregation energy on the site nearest the fault's middle, in eV", "methods_and_checks": [{"for": ["a vacancy of Al"], "about": "Each energy is against a site far from the fault, and is negative where the fault binds the guest. r²SCAN relaxed a member in VASP 6.6.1, with plane waves and PAW, and any other functional is a single point on that structure, scaled to its own volume but for HSE06 and TASK. These segregation energies haven't been checked against measurements. Any checks and tests that are quoted were made in another program, our DFT code, on like cells. On six nonmagnetic solutes in metals, the two programs' segregation energies differed on average by 0.005 eV (6%) in r²SCAN, and 0.006 (9%) in PBEsol and RPBE."}, {"for": ["Li on a site of Al", "Be on a site of Al", "Mg on a site of Al", "Si on a site of Al", "P on a site of Al", "S on a site of Al", "Ca on a site of Al", "Ti on a site of Al", "Ni on a site of Al", "Cu on a site of Al", "Zn on a site of Al", "Ga on a site of Al", "Ge on a site of Al", "As on a site of Al", "Se on a site of Al", "Y on a site of Al", "Zr on a site of Al", "Nb on a site of Al", "Mo on a site of Al", "Ru on a site of Al", "Rh on a site of Al", "Pd on a site of Al", "Ag on a site of Al", "Cd on a site of Al", "In on a site of Al", "Sn on a site of Al", "Sb on a site of Al", "Te on a site of Al", "La on a site of Al", "Hf on a site of Al", "Ta on a site of Al", "W on a site of Al", "Re on a site of Al", "Os on a site of Al", "Ir on a site of Al", "Pt on a site of Al", "Au on a site of Al", "Pb on a site of Al", "Bi on a site of Al"], "about": "Each energy is against a site far from the fault, and is negative where the fault binds the guest. r²SCAN relaxed a member in VASP 6.6.1, with plane waves and PAW, and any other functional is a single point on that structure, scaled to its own volume but for HSE06 and TASK. No segregation energy has been checked directly. The changes that they imply in an intrinsic fault's energy missed their check against four measured alloys of Cu and Ag, with 5 to 10% of solute: all fell, as measured, but the median error was 75% (8 mJ/m²), and the three of Cu fell too far. Any checks and tests that are quoted were made in another program, our DFT code, on like cells. On six nonmagnetic solutes in metals, the two programs' segregation energies differed on average by 0.005 eV (6%) in r²SCAN, and 0.006 (9%) in PBEsol and RPBE."}], "members": [{"member": "a vacancy of Al", "r2SCAN": -0.053, "PBEsol": -0.017, "RPBE": -0.015}, {"member": "Li on a site of Al", "r2SCAN": -0.024, "PBEsol": 0.001, "RPBE": 0.002}, {"member": "Be on a site of Al", "r2SCAN": 0.042, "PBEsol": 0.054, "RPBE": 0.054}, {"member": "Mg on a site of Al", "r2SCAN": -0.034, "PBEsol": -0.022, "RPBE": -0.021}, {"member": "Si on a site of Al", "r2SCAN": -0.043, "PBEsol": -0.036, "RPBE": -0.035}, {"member": "P on a site of Al", "r2SCAN": -0.106, "PBEsol": -0.086, "RPBE": -0.088}, {"member": "S on a site of Al", "note": "The lowest form found isn't the same at every site, so a lower one may have been missed at some. The guest lies 0.64 Å off its site at the reference, and not every direction was tried at each site. ", "r2SCAN": -0.339, "PBEsol": -0.237, "RPBE": -0.276}, {"member": "Ca on a site of Al", "r2SCAN": -0.255, "PBEsol": -0.21, "RPBE": -0.214}, {"member": "Ti on a site of Al", "note": "The two farthest sites differ by 0.047 eV, or 47% of the largest energy near the fault, so the reference is that uncertain.", "r2SCAN": -0.101, "PBEsol": -0.052, "RPBE": -0.049}, {"member": "Ni on a site of Al", "r2SCAN": 0.061, "PBEsol": 0.073, "RPBE": 0.07}, {"member": "Cu on a site of Al", "r2SCAN": 0.036, "PBEsol": 0.045, "RPBE": 0.041}, {"member": "Zn on a site of Al", "r2SCAN": 0.007, "PBEsol": 0.008, "RPBE": 0.005}, {"member": "Ga on a site of Al", "r2SCAN": -0.03, "PBEsol": -0.031, "RPBE": -0.033}, {"member": "Ge on a site of Al", "r2SCAN": -0.07, "PBEsol": -0.063, "RPBE": -0.063}, {"member": "As on a site of Al", "r2SCAN": -0.104, "PBEsol": -0.09, "RPBE": -0.089}, {"member": "Se on a site of Al", "note": "The lowest form found isn't the same at every site, so a lower one may have been missed at some.", "r2SCAN": -0.148, "PBEsol": -0.13, "RPBE": -0.133}, {"member": "Y on a site of Al", "r2SCAN": -0.31, "PBEsol": -0.252, "RPBE": -0.249}, {"member": "Zr on a site of Al", "note": "The two farthest sites differ by 0.043 eV, or 19% of the largest energy near the fault, so the reference is that uncertain.", "r2SCAN": -0.232, "PBEsol": -0.169, "RPBE": -0.163}, {"member": "Nb on a site of Al", "note": "The two farthest sites differ by 0.070 eV, or 54% of the largest energy near the fault, so the reference is that uncertain.", "r2SCAN": -0.13, "PBEsol": -0.064, "RPBE": -0.059}, {"member": "Mo on a site of Al", "note": "The two farthest sites differ by 0.080 eV, or 125% of the largest energy near the fault, so the reference is that uncertain.", "r2SCAN": -0.033, "PBEsol": 0.026, "RPBE": 0.029}, {"member": "Ru on a site of Al", "note": "The two farthest sites differ by 0.045 eV, or 36% of the largest energy near the fault, so the reference is that uncertain.", "r2SCAN": 0.079, "PBEsol": 0.108, "RPBE": 0.107}, {"member": "Rh on a site of Al", "note": "The two farthest sites differ by 0.028 eV, or 24% of the largest energy near the fault, so the reference is that uncertain.", "r2SCAN": 0.075, "PBEsol": 0.094, "RPBE": 0.09}, {"member": "Pd on a site of Al", "r2SCAN": 0.047, "PBEsol": 0.061, "RPBE": 0.055}, {"member": "Ag on a site of Al", "r2SCAN": 0.012, "PBEsol": 0.02, "RPBE": 0.012}, {"member": "Cd on a site of Al", "r2SCAN": -0.018, "PBEsol": -0.02, "RPBE": -0.028}, {"member": "In on a site of Al", "r2SCAN": -0.041, "PBEsol": -0.052, "RPBE": -0.058}, {"member": "Sn on a site of Al", "r2SCAN": -0.075, "PBEsol": -0.086, "RPBE": -0.089}, {"member": "Sb on a site of Al", "r2SCAN": -0.116, "PBEsol": -0.12, "RPBE": -0.122}, {"member": "Te on a site of Al", "r2SCAN": -0.162, "PBEsol": -0.162, "RPBE": -0.162}, {"member": "La on a site of Al", "r2SCAN": -0.482, "PBEsol": -0.417, "RPBE": -0.417}, {"member": "Hf on a site of Al", "note": "The two farthest sites differ by 0.039 eV, or 21% of the largest energy near the fault, so the reference is that uncertain.", "r2SCAN": -0.189, "PBEsol": -0.14, "RPBE": -0.136}, {"member": "Ta on a site of Al", "note": "The two farthest sites differ by 0.066 eV, or 58% of the largest energy near the fault, so the reference is that uncertain.", "r2SCAN": -0.114, "PBEsol": -0.06, "RPBE": -0.056}, {"member": "W on a site of Al", "note": "A relaxation ended before it had converged. The two farthest sites differ by 0.081 eV, or 127% of the largest energy near the fault, so the reference is that uncertain.", "r2SCAN": -0.029, "PBEsol": 0.022, "RPBE": 0.026}, {"member": "Re on a site of Al", "note": "The two farthest sites differ by 0.071 eV, or 61% of the largest energy near the fault, so the reference is that uncertain.", "r2SCAN": 0.04, "PBEsol": 0.079, "RPBE": 0.081}, {"member": "Os on a site of Al", "note": "The two farthest sites differ by 0.049 eV, or 34% of the largest energy near the fault, so the reference is that uncertain.", "r2SCAN": 0.086, "PBEsol": 0.109, "RPBE": 0.109}, {"member": "Ir on a site of Al", "note": "A relaxation ended before it had converged. The two farthest sites differ by 0.032 eV, or 23% of the largest energy near the fault, so the reference is that uncertain.", "r2SCAN": 0.088, "PBEsol": 0.097, "RPBE": 0.095}, {"member": "Pt on a site of Al", "r2SCAN": 0.058, "PBEsol": 0.06, "RPBE": 0.054}, {"member": "Au on a site of Al", "r2SCAN": 0.019, "PBEsol": 0.016, "RPBE": 0.01}, {"member": "Pb on a site of Al", "r2SCAN": -0.121, "PBEsol": -0.129, "RPBE": -0.135}, {"member": "Bi on a site of Al", "r2SCAN": -0.154, "PBEsol": -0.156, "RPBE": -0.158}], "agreement": {"margin": 0.01, "all methods": {"on_each_member's_sign": {"agree": 35, "disagree": 2, "too_close_to_tell": 3}, "on_each_pair's_order": {"agree": 685, "disagree": 23, "too_close_to_tell": 72}}, "PBEsol against r2SCAN": {"on_each_member's_sign": {"agree": 36, "disagree": 2, "too_close_to_tell": 2}, "on_each_pair's_order": {"agree": 695, "disagree": 17, "too_close_to_tell": 68}, "mean_difference": 0.0234, "mean_absolute_difference_as_percent_of_the_mean_size": 24.5, "mean_absolute_difference_in_changes_between_members_as_percent_of_their_mean_size": 21.6}, "RPBE against r2SCAN": {"on_each_member's_sign": {"agree": 35, "disagree": 2, "too_close_to_tell": 3}, "on_each_pair's_order": {"agree": 687, "disagree": 22, "too_close_to_tell": 71}, "mean_difference": 0.0214, "mean_absolute_difference_as_percent_of_the_mean_size": 24.5, "mean_absolute_difference_in_changes_between_members_as_percent_of_their_mean_size": 22.5}}}, {"quantity": "the segregation energy on the next site, 3.5 Å from the fault's middle, in eV", "methods_and_checks": [{"for": ["a vacancy of Al"], "about": "Each energy is against a site far from the fault, and is negative where the fault binds the guest. r²SCAN relaxed a member in VASP 6.6.1, with plane waves and PAW, and any other functional is a single point on that structure, scaled to its own volume but for HSE06 and TASK. These segregation energies haven't been checked against measurements. Any checks and tests that are quoted were made in another program, our DFT code, on like cells. On six nonmagnetic solutes in metals, the two programs' segregation energies differed on average by 0.005 eV (6%) in r²SCAN, and 0.006 (9%) in PBEsol and RPBE."}, {"for": ["Li on a site of Al", "Be on a site of Al", "Mg on a site of Al", "Si on a site of Al", "P on a site of Al", "S on a site of Al", "Ca on a site of Al", "Ti on a site of Al", "Ni on a site of Al", "Cu on a site of Al", "Zn on a site of Al", "Ga on a site of Al", "Ge on a site of Al", "As on a site of Al", "Se on a site of Al", "Y on a site of Al", "Zr on a site of Al", "Nb on a site of Al", "Mo on a site of Al", "Ru on a site of Al", "Rh on a site of Al", "Pd on a site of Al", "Ag on a site of Al", "Cd on a site of Al", "In on a site of Al", "Sn on a site of Al", "Sb on a site of Al", "Te on a site of Al", "La on a site of Al", "Hf on a site of Al", "Ta on a site of Al", "W on a site of Al", "Re on a site of Al", "Os on a site of Al", "Ir on a site of Al", "Pt on a site of Al", "Au on a site of Al", "Pb on a site of Al", "Bi on a site of Al"], "about": "Each energy is against a site far from the fault, and is negative where the fault binds the guest. r²SCAN relaxed a member in VASP 6.6.1, with plane waves and PAW, and any other functional is a single point on that structure, scaled to its own volume but for HSE06 and TASK. No segregation energy has been checked directly. The changes that they imply in an intrinsic fault's energy missed their check against four measured alloys of Cu and Ag, with 5 to 10% of solute: all fell, as measured, but the median error was 75% (8 mJ/m²), and the three of Cu fell too far. Any checks and tests that are quoted were made in another program, our DFT code, on like cells. On six nonmagnetic solutes in metals, the two programs' segregation energies differed on average by 0.005 eV (6%) in r²SCAN, and 0.006 (9%) in PBEsol and RPBE."}], "members": [{"member": "a vacancy of Al", "r2SCAN": -0.031, "PBEsol": -0.019, "RPBE": -0.02}, {"member": "Li on a site of Al", "r2SCAN": -0.014, "PBEsol": -0.004, "RPBE": -0.005}, {"member": "Be on a site of Al", "r2SCAN": 0.029, "PBEsol": 0.025, "RPBE": 0.022}, {"member": "Mg on a site of Al", "r2SCAN": -0.024, "PBEsol": -0.016, "RPBE": -0.015}, {"member": "Si on a site of Al", "r2SCAN": -0.002, "PBEsol": -0.003, "RPBE": -0.003}, {"member": "P on a site of Al", "r2SCAN": -0.033, "PBEsol": -0.025, "RPBE": -0.03}, {"member": "S on a site of Al", "note": "The lowest form found isn't the same at every site, so a lower one may have been missed at some. The guest lies 0.64 Å off its site at the reference, and not every direction was tried at each site. ", "r2SCAN": -0.087, "PBEsol": -0.048, "RPBE": -0.051}, {"member": "Ca on a site of Al", "r2SCAN": -0.166, "PBEsol": -0.125, "RPBE": -0.118}, {"member": "Ti on a site of Al", "note": "The two farthest sites differ by 0.047 eV, or 47% of the largest energy near the fault, so the reference is that uncertain.", "r2SCAN": -0.071, "PBEsol": -0.011, "RPBE": -0.005}, {"member": "Ni on a site of Al", "r2SCAN": 0.082, "PBEsol": 0.074, "RPBE": 0.068}, {"member": "Cu on a site of Al", "r2SCAN": 0.052, "PBEsol": 0.042, "RPBE": 0.038}, {"member": "Zn on a site of Al", "r2SCAN": 0.025, "PBEsol": 0.016, "RPBE": 0.013}, {"member": "Ga on a site of Al", "r2SCAN": 0.009, "PBEsol": 0.001, "RPBE": -0.002}, {"member": "Ge on a site of Al", "r2SCAN": -0.002, "PBEsol": -0.006, "RPBE": -0.006}, {"member": "As on a site of Al", "r2SCAN": -0.014, "PBEsol": -0.011, "RPBE": -0.011}, {"member": "Se on a site of Al", "note": "The lowest form found isn't the same at every site, so a lower one may have been missed at some.", "r2SCAN": -0.036, "PBEsol": -0.026, "RPBE": -0.027}, {"member": "Y on a site of Al", "r2SCAN": -0.206, "PBEsol": -0.144, "RPBE": -0.135}, {"member": "Zr on a site of Al", "note": "The two farthest sites differ by 0.043 eV, or 19% of the largest energy near the fault, so the reference is that uncertain.", "r2SCAN": -0.143, "PBEsol": -0.072, "RPBE": -0.064}, {"member": "Nb on a site of Al", "note": "The two farthest sites differ by 0.070 eV, or 54% of the largest energy near the fault, so the reference is that uncertain.", "r2SCAN": -0.034, "PBEsol": 0.029, "RPBE": 0.035}, {"member": "Mo on a site of Al", "note": "The two farthest sites differ by 0.080 eV, or 125% of the largest energy near the fault, so the reference is that uncertain.", "r2SCAN": 0.056, "PBEsol": 0.103, "RPBE": 0.106}, {"member": "Ru on a site of Al", "note": "The two farthest sites differ by 0.045 eV, or 36% of the largest energy near the fault, so the reference is that uncertain.", "r2SCAN": 0.126, "PBEsol": 0.142, "RPBE": 0.137}, {"member": "Rh on a site of Al", "note": "The two farthest sites differ by 0.028 eV, or 24% of the largest energy near the fault, so the reference is that uncertain.", "r2SCAN": 0.116, "PBEsol": 0.117, "RPBE": 0.11}, {"member": "Pd on a site of Al", "r2SCAN": 0.088, "PBEsol": 0.082, "RPBE": 0.074}, {"member": "Ag on a site of Al", "r2SCAN": 0.055, "PBEsol": 0.045, "RPBE": 0.038}, {"member": "Cd on a site of Al", "r2SCAN": 0.028, "PBEsol": 0.018, "RPBE": 0.012}, {"member": "In on a site of Al", "r2SCAN": 0.011, "PBEsol": 0.0, "RPBE": -0.003}, {"member": "Sn on a site of Al", "r2SCAN": -0.003, "PBEsol": -0.011, "RPBE": -0.013}, {"member": "Sb on a site of Al", "r2SCAN": -0.016, "PBEsol": -0.02, "RPBE": -0.02}, {"member": "Te on a site of Al", "r2SCAN": -0.033, "PBEsol": -0.032, "RPBE": -0.031}, {"member": "La on a site of Al", "r2SCAN": -0.259, "PBEsol": -0.2, "RPBE": -0.192}, {"member": "Hf on a site of Al", "note": "The two farthest sites differ by 0.039 eV, or 21% of the largest energy near the fault, so the reference is that uncertain.", "r2SCAN": -0.126, "PBEsol": -0.062, "RPBE": -0.055}, {"member": "Ta on a site of Al", "note": "The two farthest sites differ by 0.066 eV, or 58% of the largest energy near the fault, so the reference is that uncertain.", "r2SCAN": -0.029, "PBEsol": 0.031, "RPBE": 0.035}, {"member": "W on a site of Al", "note": "A relaxation ended before it had converged. The two farthest sites differ by 0.081 eV, or 127% of the largest energy near the fault, so the reference is that uncertain.", "r2SCAN": 0.064, "PBEsol": 0.108, "RPBE": 0.111}, {"member": "Re on a site of Al", "note": "The two farthest sites differ by 0.071 eV, or 61% of the largest energy near the fault, so the reference is that uncertain.", "r2SCAN": 0.116, "PBEsol": 0.145, "RPBE": 0.145}, {"member": "Os on a site of Al", "note": "The two farthest sites differ by 0.049 eV, or 34% of the largest energy near the fault, so the reference is that uncertain.", "r2SCAN": 0.144, "PBEsol": 0.157, "RPBE": 0.154}, {"member": "Ir on a site of Al", "note": "A relaxation ended before it had converged. The two farthest sites differ by 0.032 eV, or 23% of the largest energy near the fault, so the reference is that uncertain.", "r2SCAN": 0.14, "PBEsol": 0.135, "RPBE": 0.129}, {"member": "Pt on a site of Al", "r2SCAN": 0.111, "PBEsol": 0.097, "RPBE": 0.089}, {"member": "Au on a site of Al", "r2SCAN": 0.078, "PBEsol": 0.06, "RPBE": 0.053}, {"member": "Pb on a site of Al", "r2SCAN": -0.011, "PBEsol": -0.02, "RPBE": -0.023}, {"member": "Bi on a site of Al", "r2SCAN": -0.025, "PBEsol": -0.028, "RPBE": -0.029}], "agreement": {"margin": 0.01, "all methods": {"on_each_member's_sign": {"agree": 31, "disagree": 2, "too_close_to_tell": 7}, "on_each_pair's_order": {"agree": 631, "disagree": 40, "too_close_to_tell": 109}}, "PBEsol against r2SCAN": {"on_each_member's_sign": {"agree": 32, "disagree": 2, "too_close_to_tell": 6}, "on_each_pair's_order": {"agree": 644, "disagree": 33, "too_close_to_tell": 103}, "mean_difference": 0.0145, "mean_absolute_difference_as_percent_of_the_mean_size": 32.0, "mean_absolute_difference_in_changes_between_members_as_percent_of_their_mean_size": 29.8}, "RPBE against r2SCAN": {"on_each_member's_sign": {"agree": 31, "disagree": 2, "too_close_to_tell": 7}, "on_each_pair's_order": {"agree": 632, "disagree": 40, "too_close_to_tell": 108}, "mean_difference": 0.0136, "mean_absolute_difference_as_percent_of_the_mean_size": 36.4, "mean_absolute_difference_in_changes_between_members_as_percent_of_their_mean_size": 34.5}}}]}